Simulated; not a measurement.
{"formula": "ErAgGe", "space_group": "P-62m", "property": "Seebeck coefficient against doping and temperature", "of": {"carriers": "holes"}, "method": {"name": "Boltzmann equation at a constant relaxation time, on r²SCAN's bands with spin–orbit coupling", "program": "VASP 6.6.1 and BoltzTraP2 26.3.1", "known_error": "In our tests on six undoped semimetals at 300 K, it had the wrong sign in four, and missed the measured coefficients by 9 to 177 μV/K. In later tests with our DFT code on ScAs and WSi₂, whose bands overlap by over 1 eV, it had the right signs, and missed their small coefficients by up to 7 μV/K. Our only test on a doped crystal whose bands overlap by over 0.1 eV in r²SCAN was Cu₃SbSe₄, which is really a semiconductor, and there it missed measured coefficients by up to 340 μV/K."}, "notes": ["The bands are VASP's, with its own PAW files, since our DFT code can't give spin–orbit coupling with the PAW files that we made to hold 4f in the core. So their gap without the coupling can differ from the ground state's.", "BoltzTraP2 interpolated the bands from 506 k-points that symmetry leaves distinct, and misses further points near the edges by about 2 meV.", "Each mass is that of one parabolic band with as many holes and the same conductivity or Seebeck coefficient. Those are of the holes alone, and count the undoped crystal's own among them.", "The values without an axis are for grains of all orientations side by side.", "While one sign of carrier conducts, the coefficient depends on how the relaxation time changes with energy, and not on its length. The second set of values has scattering in proportion to the density of states, which in doped crystals missed measurements by more, nearly always falling short, and sometimes had the wrong sign. Among undoped semimetals it had the measured sign in CoSi, NbP, NbAs, TaAs and ScAs, but on r²SCAN's bands not in Fe₂VAl.", "Doping only moves the Fermi level in the static crystal's bands, which is crude at 10²¹ per cm³. Phonon drag and polarons are left out, and whether the crystal can be so doped or so heated isn't calculated.", "The remaining notes are on the crystal's structure and ground state.", "Er is calculated as trivalent, with its 4f electrons held in the core, so their moment and levels are left out. Its PAW file is pslibrary's, regenerated with an added f projector that was set by agreement with VASP."], "caution": "Some of these results are doubtful; see the notes after them.", "values": {"net_doping_per_cm3": [1e+18, 1e+19, 1e+20, 1e+21], "seebeck_coefficient_microvolt_per_K": {"300 K": [-17, -17, -14, 30], "600 K": [-15, -15, -8, 47], "900 K": [-8, -7, 0, 54]}, "seebeck_coefficient_with_scattering_by_density_of_states_microvolt_per_K": {"300 K": [-19, -20, -22, 30], "600 K": [-20, -20, -17, 27], "900 K": [-14, -14, -11, 18]}, "seebeck_coefficient_by_axis_microvolt_per_K": {"a": {"300 K": [-15, -14, -6, 38], "600 K": [-2, -1, 10, 61], "900 K": [10, 11, 21, 72]}, "c": {"300 K": [-18, -18, -17, 24], "600 K": [-21, -21, -16, 36], "900 K": [-17, -17, -12, 40]}}, "conductivity_over_relaxation_time_1e18_per_ohm_m_s": {"300 K": [37, 36, 35, 51], "600 K": [40, 40, 39, 53], "900 K": [45, 45, 45, 56]}, "conductivity_over_relaxation_time_by_axis_1e18_per_ohm_m_s": {"a": {"300 K": [16, 16, 16, 33], "600 K": [19, 19, 19, 33], "900 K": [23, 23, 23, 35]}, "c": {"300 K": [77, 77, 73, 87], "600 K": [82, 81, 79, 91], "900 K": [89, 89, 88, 97]}}, "undoped_seebeck_coefficient_microvolt_per_K": {"300 K": -17, "600 K": -15, "900 K": -8}, "undoped_seebeck_coefficient_with_scattering_by_density_of_states_microvolt_per_K": {"300 K": -19, "600 K": -20, "900 K": -14}, "undoped_seebeck_coefficient_by_axis_microvolt_per_K": {"a": {"300 K": -15, "600 K": -2, "900 K": 10}, "c": {"300 K": -18, "600 K": -21, "900 K": -17}}, "undoped_conductivity_over_relaxation_time_1e18_per_ohm_m_s": {"300 K": 37, "600 K": 40, "900 K": 45}, "undoped_conductivity_over_relaxation_time_by_axis_1e18_per_ohm_m_s": {"a": {"300 K": 16, "600 K": 19, "900 K": 23}, "c": {"300 K": 77, "600 K": 82, "900 K": 89}}, "undoped_carriers_of_each_sign_per_cm3": {"300 K": 1.7e+20, "600 K": 2.4e+20, "900 K": 3.2e+20}, "fermi_level_below_the_valence_band_top_eV": {"300 K": [0.23, 0.23, 0.25, 0.4], "600 K": [0.22, 0.23, 0.24, 0.4], "900 K": [0.22, 0.22, 0.24, 0.4]}, "conductivity_mass_in_electron_masses": {"300 K": [0.26, 0.27, 0.3, 0.55], "600 K": [0.34, 0.34, 0.37, 0.56], "900 K": [0.42, 0.42, 0.43, 0.58]}, "seebeck_mass_in_electron_masses": {"300 K": [0.47, 0.47, 0.53, 1.1], "600 K": [0.63, 0.64, 0.69, 1.0], "900 K": [0.76, 0.76, 0.79, 1.0]}, "highest_power_factor_over_relaxation_time_1e10_W_per_m_K2_s": {"300 K": 4.7, "600 K": 12, "900 K": 16}, "doping_at_that_power_factor_per_cm3": {"300 K": 1e+21, "600 K": 1e+21, "900 K": 1e+21}, "seebeck_coefficient_at_that_power_factor_microvolt_per_K": {"300 K": 31, "600 K": 47, "900 K": 54}, "overlap_of_these_bands_eV": 0.33}, "structure": {"cell": {"a": 7.077, "c": 4.163}, "sites": [["Er", "3f", 0.4156, 0, 0], ["Ag", "3g", 0.7481, 0, 0.5], ["Ge", "1a", 0, 0, 0], ["Ge", "2d", "1/3", "2/3", 0.5]], "relaxed_in": "r²SCAN", "starting_structure": "a measured one from the Crystallography Open Database"}, "ground_state": {"method": "r²SCAN", "program": "our DFT code", "energy_above_hull_meV_per_atom": 0, "magnetic_order_without_4f_moments": "none"}, "notes_on_the_results": {"notes": ["The undoped crystal's own electrons and holes change the coefficient by 10 μV/K or more up to 10²⁰ per cm³ at 300 K, up to 10²¹ at 600 K and up to 10²¹ at 900 K, and the second set's often at heavier doping and lower temperature too. Those values, of which some even have their sign reversed, hang on the overlap, and on giving electrons and holes the same relaxation time. r²SCAN can close a real gap. In our DFT code and without spin–orbit coupling, HSE06 gives these bands no gap.", "The bands have an overlap of 0.33 eV, against an overlap of 0.33 eV without spin–orbit coupling. A narrow gap or an overlap can change much with the method, and these results with it. The 4f electrons of Er are held in the core. That leaves out their moments, which would scatter the carriers, and their levels, which may lie in the gap and trap them.", "Within 0.3 eV of their top, the valence bands have maxima at a point near k = (0, 0, 0.1) (2 valleys), at Γ (one valley, in one spin–orbit branch, 0.23 eV lower) and at Γ (one valley, 0.26 eV lower). Here k is in the reciprocal axes of the conventional cell. Valleys with a barrier of under 15 meV between them count as one. Where the coupling parts the spins, a valley that is named for a point may lie beside it.", "If the real crystal has a gap, even HSE06 may leave it too narrow or closed, since the structure was relaxed without one, which can move the bonds that set it.", "The undoped values hang on the overlap, and the coefficient above all on the assumption that electrons and holes have the same relaxation time.", "The highest power factor is sought among the dopings of 10¹⁷ to 10²¹ per cm³ that give the coefficient the carriers' own sign, and leave the Fermi level within 0.5 eV of the overlap. At 600 and 900 K it is still rising at one of those limits. At 300, 600 and 900 K its coefficient is under 100 μV/K in size, so the carriers' own conduction of heat would leave a poor thermoelectric.", "The remaining notes are on the crystal's structure and ground state.", "Learned potentials relaxed some other structures of this formula and put them higher, and DFT didn't calculate them, so one may still be lower."]}, "run_times": {"this_property": ["VASP, r²SCAN single point, 2 runs (9 atoms): 96 s (45 k-points, light settings) and 7.0 min (360 k-points) on 4 vCPUs (Intel Xeon).", "VASP, r²SCAN single point with band energies (9 atoms, 360 k-points, bands at 367 k-points): 16 min on 16 vCPUs (Intel Xeon).", "VASP, r²SCAN+SOC single point with band energies, 4 runs (9 atoms, 360 k-points): from 32 min (bands at 30 k-points) to 1.7 h (bands at 253 k-points) on 16 vCPUs, summing to 4.8 h.", "BoltzTraP2, band interpolation and Boltzmann transport (9 atoms, 22 bands, 506 irreducible k-points): 30 s on 4 vCPUs (AMD EPYC).", "BoltzTraP2, band interpolation and search for valleys (9 atoms, 22 bands, 506 irreducible k-points): 21 s on 4 vCPUs (AMD EPYC).", "Together these used 82 vCPU-hours."]}}